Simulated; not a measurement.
{"material": "amorphous Nb₀.₆P₀.₄O₂.₅ on 4H-SiC", "family": "amorphous insulators on GaN and silicon carbide", "design": {"channel": "4H-SiC", "host": "Nb", "guest": "P", "share": 0.4, "nitrogen": 0}, "what": "one periodic stack of amorphous Nb₀.₆P₀.₄O₂.₅ and 4H-SiC(0001), with two interfaces", "formula": "Nb17C120H24O82P11Si120", "method": "Quenched from the melt with the learned potential PET-MAD, and partly relaxed in r²SCAN with the channel's inner planes held. The barriers use this stack's line-up, HSE06 edges for the channel, and dielectric-dependent PBE0 edges for the vibrating glass. The channel is two mirrored halves, whose backs are capped with hydrogen and face each other across a gap.", "check_against_measurements": {"summary": "Barriers for holes were compared with 18 photoemission values from three groups, mostly of simple oxides on GaN. A change of insulator within one group's values was 0.63 eV off, against 1.03 eV for predicting no change, but among the metal oxides alone it was hardly better than predicting no change. Barriers for electrons failed the same check (1.6 eV off, no better than no change), and oxynitrides, the interface's own dipole and the other properties are unchecked.", "properties": {"barrier for holes": {"bar": "missed, with an error in a change of 0.63 eV, where 0.5 was allowed and predicting no change gives 1.03", "least_change_taken_as_resolved": "0.65 eV"}}, "failed": {"barrier for electrons": "an error in a change of 1.63 eV, against a bar of 0.50 and 1.60 for predicting no change"}}, "known_limit": "Against 12 measured cases on GaN and SiC, ten of this method's conduction edges were within about 0.8 eV, as often high as low. MgO's was about 3 eV too low, and that of an oxide of Al and Ti 1.5 eV too high. So a change in the barrier for electrons between insulators was no better than predicting none.", "caveats": ["By our own rule, a cell is partly crystallised if its cations' strongest Bragg peak is over half a perfect crystal's. Glassy ones have 0.15 to 0.4 of it, and some lie between.", "The hybrid's gaps of these glasses can miss those of real films by about 2 eV either way. Silica's is 9.9 eV against a measured 8.9 (Afanas'ev and Stesmans, 2000), and MgO's barriers on GaN are 2.3 eV for holes and 0.1 for electrons, against a measured 1.2 and 2.8 (Supardan and colleagues, 2019)."], "quench_ps": 13.8, "partly_crystallised": false, "strongest_bragg_peak_of_the_cations": 0.326, "barriers_ev": {"electrons": 0.679, "holes": 1.943}, "r2scan_gap_at_one_k_point_ev": 2.567, "largest_force_left_ev_angstrom": 0.867, "structure_from_learned_potential": {"lattice_angstrom": [[9.228, 5.328, 0.0], [-9.228, 5.328, 0.0], [0.0, 0.0, 49.892]], "sites_fractional": [["Si", 0.9946, 0.4942, 0.5505], ["Si", 0.166, 0.8359, 0.5493], ["Si", 0.0042, 0.0018, 0.5494], ["Si", 0.1675, 0.3339, 0.5513], ["Si", 0.332, 0.6679, 0.5501], ["Si", 0.3323, 0.1665, 0.5487], ["Si", 0.5045, 0.5033, 0.5488], ["Si", 0.6686, 0.831, 0.5485], ["Si", 0.4988, 0.001, 0.5486], ["Si", 0.667, 0.3313, 0.5495], ["Si", 0.8334, 0.6671, 0.547], ["Si", 0.832, 0.1657, 0.5492], ["C", 0.1636, 0.6649, 0.5383], ["C", 0.3332, 0.9999, 0.536], ["C", 0.1673, 0.1695, 0.5366], ["C", 0.3349, 0.5015, 0.5381], ["C", 0.5009, 0.8332, 0.5375], ["C", 0.5011, 0.3346, 0.5375], ["C", 0.667, 0.6669, 0.535], ["C", 0.8341, 0.9991, 0.5376], ["C", 0.6658, 0.1656, 0.5363], ["C", 0.8325, 0.4991, 0.5367], ["C", 0.9999, 0.8337, 0.5362], ["C", 0.0009, 0.3324, 0.5372], ["Si", 0.1657, 0.6659, 0.4995], ["Si", 0.3333, 0.0, 0.4986], ["Si", 0.1665, 0.1675, 0.499], ["Si", 0.3332, 0.5, 0.4994], ["Si", 0.5001, 0.8332, 0.499], ["Si", 0.5002, 0.3336, 0.4991], ["Si", 0.6665, 0.6666, 0.4979], ["Si", 0.8336, 1.0, 0.4991], ["Si", 0.6664, 0.1665, 0.4987], ["Si", 0.8334, 0.4995, 0.4988], ["Si", 0.0002, 0.8337, 0.4986], ["Si", 0.0004, 0.3332, 0.4993], ["C", 0.1667, 0.5, 0.4863], ["C", 0.3333, 0.8333, 0.4863], ["C", 0.1667, 1.0, 0.4863], ["C", 0.3333, 0.3333, 0.4863], ["C", 0.5, 0.6667, 0.4863], ["C", 0.5, 0.1667, 0.4863], ["C", 0.6667, 0.5, 0.4863], ["C", 0.8333, 0.8333, 0.4863], ["C", 0.6667, 1.0, 0.4863], ["C", 0.8333, 0.3333, 0.4863], ["C", 0.0, 0.6667, 0.4863], ["C", 0.0, 0.1667, 0.4863], ["Si", 0.1667, 0.5, 0.4483], ["Si", 0.3333, 0.8333, 0.4483], ["Si", 0.1667, 1.0, 0.4483], ["Si", 0.3333, 0.3333, 0.4483], ["Si", 0.5, 0.6667, 0.4483], ["Si", 0.5, 0.1667, 0.4483], ["Si", 0.6667, 0.5, 0.4483], ["Si", 0.8333, 0.8333, 0.4483], ["Si", 0.6667, 1.0, 0.4483], ["Si", 0.8333, 0.3333, 0.4483], ["Si", 0.0, 0.6667, 0.4483], ["Si", 0.0, 0.1667, 0.4483], ["C", 0.1667, 0.6667, 0.4357], ["C", 0.3333, 0.0, 0.4357], ["C", 0.1667, 0.1667, 0.4357], ["C", 0.3333, 0.5, 0.4357], ["C", 0.5, 0.8333, 0.4357], ["C", 0.5, 0.3333, 0.4357], ["C", 0.6667, 0.6667, 0.4357], ["C", 0.8333, 0.0, 0.4357], ["C", 0.6667, 0.1667, 0.4357], ["C", 0.8333, 0.5, 0.4357], ["C", 0.0, 0.8333, 0.4357], ["C", 0.0, 0.3333, 0.4357], ["Si", 0.1667, 0.6667, 0.3979], ["Si", 0.3333, 0.0, 0.3979], ["Si", 0.1667, 0.1667, 0.3979], ["Si", 0.3333, 0.5, 0.3979], ["Si", 0.5, 0.8333, 0.3979], ["Si", 0.5, 0.3333, 0.3979], ["Si", 0.6667, 0.6667, 0.3979], ["Si", 0.8333, 0.0, 0.3979], ["Si", 0.6667, 0.1667, 0.3979], ["Si", 0.8333, 0.5, 0.3979], ["Si", 0.0, 0.8333, 0.3979], ["Si", 0.0, 0.3333, 0.3979], ["C", 1.0, 0.5, 0.3854], ["C", 0.1667, 0.8333, 0.3854], ["C", 0.0, 0.0, 0.3854], ["C", 0.1667, 0.3333, 0.3854], ["C", 0.3333, 0.6667, 0.3854], ["C", 0.3333, 0.1667, 0.3854], ["C", 0.5, 0.5, 0.3854], ["C", 0.6667, 0.8333, 0.3854], ["C", 0.5, 1.0, 0.3854], ["C", 0.6667, 0.3333, 0.3854], ["C", 0.8333, 0.6667, 0.3854], ["C", 0.8333, 0.1667, 0.3854], ["Si", 1.0, 0.5, 0.3474], ["Si", 0.1667, 0.8333, 0.3474], ["Si", 0.0, 0.0, 0.3474], ["Si", 0.1667, 0.3333, 0.3474], ["Si", 0.3333, 0.6667, 0.3474], ["Si", 0.3333, 0.1667, 0.3474], ["Si", 0.5, 0.5, 0.3474], ["Si", 0.6667, 0.8333, 0.3474], ["Si", 0.5, 1.0, 0.3474], ["Si", 0.6667, 0.3333, 0.3474], ["Si", 0.8333, 0.6667, 0.3474], ["Si", 0.8333, 0.1667, 0.3474], ["C", 0.1667, 0.6667, 0.3348], ["C", 0.3333, 0.0, 0.3348], ["C", 0.1667, 0.1667, 0.3348], ["C", 0.3333, 0.5, 0.3348], ["C", 0.5, 0.8333, 0.3348], ["C", 0.5, 0.3333, 0.3348], ["C", 0.6667, 0.6667, 0.3348], ["C", 0.8333, 0.0, 0.3348], ["C", 0.6667, 0.1667, 0.3348], ["C", 0.8333, 0.5, 0.3348], ["C", 0.0, 0.8333, 0.3348], ["C", 0.0, 0.3333, 0.3348], ["H", 0.1667, 0.6667, 0.3133], ["H", 0.3333, 0.0, 0.3133], ["H", 0.1667, 0.1667, 0.3133], ["H", 0.3333, 0.5, 0.3133], ["H", 0.5, 0.8333, 0.3133], ["H", 0.5, 0.3333, 0.3133], ["H", 0.6667, 0.6667, 0.3133], ["H", 0.8333, 0.0, 0.3133], ["H", 0.6667, 0.1667, 0.3133], ["H", 0.8333, 0.5, 0.3133], ["H", 0.0, 0.8333, 0.3133], ["H", 0.0, 0.3333, 0.3133], ["Si", 0.001, 0.5012, 0.0012], ["Si", 0.1674, 0.8398, 0.9995], ["Si", 0.9961, 0.001, 0.9997], ["Si", 0.165, 0.3384, 0.0007], ["Si", 0.3297, 0.6662, 0.0007], ["Si", 0.3311, 0.1692, 0.0018], ["Si", 0.5015, 0.5055, 0.0009], ["Si", 0.6671, 0.8326, 0.0001], ["Si", 0.4945, 0.0018, 0.9983], ["Si", 0.6667, 0.3329, 0.999], ["Si", 0.8304, 0.6679, 0.0002], ["Si", 0.8316, 0.1623, 0.0001], ["C", 0.1657, 0.6709, 0.0127], ["C", 0.332, 0.0027, 0.0133], ["C", 0.164, 0.17, 0.0122], ["C", 0.3326, 0.5018, 0.0132], ["C", 0.4981, 0.8347, 0.0108], ["C", 0.5011, 0.3359, 0.012], ["C", 0.6667, 0.6684, 0.0138], ["C", 0.8308, 0.9982, 0.0136], ["C", 0.6644, 0.166, 0.0115], ["C", 0.8327, 0.5002, 0.0116], ["C", 0.9991, 0.8346, 0.0119], ["C", 0.9971, 0.3329, 0.0131], ["Si", 0.1666, 0.6679, 0.0506], ["Si", 0.3332, 0.0002, 0.0507], ["Si", 0.1657, 0.1672, 0.0505], ["Si", 0.3333, 0.5004, 0.0508], ["Si", 0.4998, 0.8339, 0.0499], ["Si", 0.5007, 0.3338, 0.0504], ["Si", 0.667, 0.6675, 0.0509], ["Si", 0.8328, 0.9994, 0.0507], ["Si", 0.666, 0.1664, 0.0499], ["Si", 0.833, 0.4997, 0.0502], ["Si", 0.9998, 0.8336, 0.0501], ["Si", 0.9993, 0.3328, 0.0507], ["C", 0.1667, 0.5, 0.063], ["C", 0.3333, 0.8333, 0.063], ["C", 0.1667, 1.0, 0.063], ["C", 0.3333, 0.3333, 0.063], ["C", 0.5, 0.6667, 0.063], ["C", 0.5, 0.1667, 0.063], ["C", 0.6667, 0.5, 0.063], ["C", 0.8333, 0.8333, 0.063], ["C", 0.6667, 1.0, 0.063], ["C", 0.8333, 0.3333, 0.063], ["C", 0.0, 0.6667, 0.063], ["C", 0.0, 0.1667, 0.063], ["Si", 0.1667, 0.5, 0.1009], ["Si", 0.3333, 0.8333, 0.1009], ["Si", 0.1667, 1.0, 0.1009], ["Si", 0.3333, 0.3333, 0.1009], ["Si", 0.5, 0.6667, 0.1009], ["Si", 0.5, 0.1667, 0.1009], ["Si", 0.6667, 0.5, 0.1009], ["Si", 0.8333, 0.8333, 0.1009], ["Si", 0.6667, 1.0, 0.1009], ["Si", 0.8333, 0.3333, 0.1009], ["Si", 0.0, 0.6667, 0.1009], ["Si", 0.0, 0.1667, 0.1009], ["C", 0.1667, 0.6667, 0.1136], ["C", 0.3333, 0.0, 0.1136], ["C", 0.1667, 0.1667, 0.1136], ["C", 0.3333, 0.5, 0.1136], ["C", 0.5, 0.8333, 0.1136], ["C", 0.5, 0.3333, 0.1136], ["C", 0.6667, 0.6667, 0.1136], ["C", 0.8333, 0.0, 0.1136], ["C", 0.6667, 0.1667, 0.1136], ["C", 0.8333, 0.5, 0.1136], ["C", 0.0, 0.8333, 0.1136], ["C", 0.0, 0.3333, 0.1136], ["Si", 0.1667, 0.6667, 0.1514], ["Si", 0.3333, 0.0, 0.1514], ["Si", 0.1667, 0.1667, 0.1514], ["Si", 0.3333, 0.5, 0.1514], ["Si", 0.5, 0.8333, 0.1514], ["Si", 0.5, 0.3333, 0.1514], ["Si", 0.6667, 0.6667, 0.1514], ["Si", 0.8333, 0.0, 0.1514], ["Si", 0.6667, 0.1667, 0.1514], ["Si", 0.8333, 0.5, 0.1514], ["Si", 0.0, 0.8333, 0.1514], ["Si", 0.0, 0.3333, 0.1514], ["C", 1.0, 0.5, 0.1639], ["C", 0.1667, 0.8333, 0.1639], ["C", 0.0, 0.0, 0.1639], ["C", 0.1667, 0.3333, 0.1639], ["C", 0.3333, 0.6667, 0.1639], ["C", 0.3333, 0.1667, 0.1639], ["C", 0.5, 0.5, 0.1639], ["C", 0.6667, 0.8333, 0.1639], ["C", 0.5, 1.0, 0.1639], ["C", 0.6667, 0.3333, 0.1639], ["C", 0.8333, 0.6667, 0.1639], ["C", 0.8333, 0.1667, 0.1639], ["Si", 1.0, 0.5, 0.2019], ["Si", 0.1667, 0.8333, 0.2019], ["Si", 0.0, 0.0, 0.2019], ["Si", 0.1667, 0.3333, 0.2019], ["Si", 0.3333, 0.6667, 0.2019], ["Si", 0.3333, 0.1667, 0.2019], ["Si", 0.5, 0.5, 0.2019], ["Si", 0.6667, 0.8333, 0.2019], ["Si", 0.5, 1.0, 0.2019], ["Si", 0.6667, 0.3333, 0.2019], ["Si", 0.8333, 0.6667, 0.2019], ["Si", 0.8333, 0.1667, 0.2019], ["C", 0.1667, 0.6667, 0.2145], ["C", 0.3333, 0.0, 0.2145], ["C", 0.1667, 0.1667, 0.2145], ["C", 0.3333, 0.5, 0.2145], ["C", 0.5, 0.8333, 0.2145], ["C", 0.5, 0.3333, 0.2145], ["C", 0.6667, 0.6667, 0.2145], ["C", 0.8333, 0.0, 0.2145], ["C", 0.6667, 0.1667, 0.2145], ["C", 0.8333, 0.5, 0.2145], ["C", 0.0, 0.8333, 0.2145], ["C", 0.0, 0.3333, 0.2145], ["H", 0.1667, 0.6667, 0.236], ["H", 0.3333, 0.0, 0.236], ["H", 0.1667, 0.1667, 0.236], ["H", 0.3333, 0.5, 0.236], ["H", 0.5, 0.8333, 0.236], ["H", 0.5, 0.3333, 0.236], ["H", 0.6667, 0.6667, 0.236], ["H", 0.8333, 0.0, 0.236], ["H", 0.6667, 0.1667, 0.236], ["H", 0.8333, 0.5, 0.236], ["H", 0.0, 0.8333, 0.236], ["H", 0.0, 0.3333, 0.236], ["O", 0.5258, 0.1444, 0.6995], ["O", 0.0796, 0.1798, 0.8633], ["O", 0.1551, 0.7332, 0.8989], ["P", 0.6796, 0.6694, 0.5934], ["O", 0.5248, 0.4231, 0.6472], ["Nb", 0.8204, 0.3129, 0.6057], ["O", 0.2122, 0.0439, 0.9165], ["O", 0.7688, 0.653, 0.8346], ["O", 0.8334, 0.1424, 0.9681], ["O", 0.7965, 0.8206, 0.9249], ["O", 0.0254, 0.5779, 0.8072], ["O", 0.9855, 0.3121, 0.6253], ["O", 0.119, 0.4171, 0.8246], ["O", 0.5612, 0.5397, 0.7139], ["O", 0.3232, 0.158, 0.581], ["O", 0.7976, 0.1211, 0.8682], ["P", 0.4125, 0.5326, 0.8953], ["P", 0.6699, 0.1519, 0.7087], ["O", 0.6179, 0.3776, 0.8343], ["O", 0.6979, 0.673, 0.623], ["O", 0.2994, 0.6405, 0.9676], ["O", 0.0192, 0.8936, 0.6311], ["O", 0.1838, 0.8683, 0.9666], ["O", 0.7279, 0.8107, 0.7187], ["O", 0.7359, 0.644, 0.7525], ["O", 0.1663, 0.859, 0.5814], ["O", 0.4992, 0.6204, 0.9197], ["O", 0.5757, 0.3765, 0.7525], ["Nb", 0.2127, 0.1819, 0.8881], ["O", 0.1561, 0.5054, 0.9259], ["O", 0.5393, 0.5329, 0.5824], ["O", 0.1864, 0.3265, 0.6632], ["O", 0.1917, 0.18, 0.6235], ["O", 0.2709, 0.6323, 0.7938], ["Nb", 0.1855, 0.1877, 0.687], ["O", 0.8111, 0.6602, 0.9677], ["O", 0.5162, 0.6722, 0.751], ["O", 0.9813, 0.1471, 0.917], ["O", 0.8128, 0.6684, 0.5804], ["O", 0.6483, 0.0146, 0.7231], ["Nb", 0.7087, 0.5242, 0.6511], ["O", 0.6771, 0.826, 0.9672], ["O", 0.6747, 0.3331, 0.9657], ["O", 0.7064, 0.4492, 0.6869], ["O", 0.8755, 0.9608, 0.6648], ["O", 0.9488, 0.5654, 0.8588], ["O", 0.3446, 0.1952, 0.8673], ["O", 0.6582, 0.4729, 0.9271], ["P", 0.1594, 0.5738, 0.8168], ["O", 0.5883, 0.8374, 0.7995], ["P", 0.3076, 0.6868, 0.6137], ["O", 0.324, 0.5598, 0.6252], ["O", 0.7318, 0.2915, 0.7253], ["O", 0.1655, 0.3691, 0.9676], ["O", 0.3565, 0.0139, 0.6218], ["O", 0.8219, 0.1684, 0.5816], ["O", 0.3231, 0.1664, 0.9686], ["Nb", 0.853, 0.2076, 0.9004], ["O", 0.0257, 0.5021, 0.9682], ["O", 0.9642, 0.4646, 0.5829], ["O", 0.5251, 0.5314, 0.8759], ["O", 0.0644, 0.1692, 0.7113], ["Nb", 0.8386, 0.4888, 0.8282], ["O", 0.566, 0.5263, 0.7909], ["O", 0.631, 0.1161, 0.6226], ["O", 0.7797, 0.4935, 0.7871], ["O", 0.6734, 0.8041, 0.5822], ["Nb", 0.177, 0.0124, 0.6047], ["O", 0.9132, 0.1037, 0.8143], ["Nb", 0.9558, 0.2257, 0.8391], ["O", 0.4906, 0.9955, 0.5815], ["O", 0.2198, 0.6695, 0.8421], ["Nb", 0.842, 0.0042, 0.9417], ["Nb", 0.5719, 0.3434, 0.7129], ["O", 0.0247, 0.0054, 0.5817], ["P", 0.1624, 0.5046, 0.955], ["O", 0.3249, 0.5912, 0.8823], ["Nb", 0.3201, 0.0315, 0.945], ["P", 0.6663, 0.5038, 0.7715], ["P", 0.4851, 0.9995, 0.6127], ["Nb", 0.1319, 0.5945, 0.8785], ["O", 0.3111, 0.3732, 0.9045], ["O", 0.4707, 0.0068, 0.966], ["O", 0.4529, 0.8407, 0.6212], ["P", 0.6287, 0.6673, 0.7326], ["O", 0.568, 0.837, 0.6748], ["O", 0.7902, 0.4322, 0.6315], ["O", 0.1754, 0.345, 0.584], ["O", 0.761, 0.1499, 0.6843], ["O", 0.7711, 0.321, 0.9195], ["O", 0.6781, 0.3235, 0.5819], ["Nb", 0.1729, 0.347, 0.6242], ["P", 0.6509, 0.3288, 0.9345], ["O", 0.1749, 0.6845, 0.6216], ["O", 0.8738, 0.7264, 0.6678], ["Nb", 0.47, 0.665, 0.791], ["O", 0.5034, 0.1987, 0.9277], ["O", 0.5146, 0.5254, 0.9687], ["P", 0.966, 0.8846, 0.66], ["O", 0.7123, 0.0403, 0.922], ["O", 0.8337, 0.3158, 0.8304], ["O", 0.4395, 0.5728, 0.8254], ["O", 0.3343, 0.6785, 0.5827], ["Nb", 0.7241, 0.9458, 0.6909], ["O", 0.106, 0.9791, 0.6768], ["Nb", 0.5805, 0.5272, 0.8386], ["O", 0.3725, 0.2635, 0.7036], ["O", 0.9859, 0.0035, 0.9674], ["O", 0.0005, 0.3831, 0.8843], ["Nb", 0.6658, 0.6485, 0.9428]]}, "structure_after_r2scan": {"lattice_angstrom": [[9.228, 5.328, 0.0], [-9.228, 5.328, 0.0], [0.0, 0.0, 49.892]], "sites_fractional": [["Si", 0.9946, 0.4943, 0.5503], ["Si", 0.166, 0.8357, 0.5491], ["Si", 0.004, 0.0015, 0.5493], ["Si", 0.1676, 0.3343, 0.5513], ["Si", 0.3322, 0.6679, 0.55], ["Si", 0.3324, 0.1663, 0.5486], ["Si", 0.5041, 0.5029, 0.5487], ["Si", 0.6684, 0.8308, 0.5485], ["Si", 0.4989, 0.0006, 0.5486], ["Si", 0.667, 0.331, 0.5494], ["Si", 0.8333, 0.6668, 0.5469], ["Si", 0.832, 0.1656, 0.5493], ["C", 0.1639, 0.6648, 0.5382], ["C", 0.3337, 0.9999, 0.536], ["C", 0.1674, 0.1695, 0.5366], ["C", 0.335, 0.5018, 0.5381], ["C", 0.5009, 0.8331, 0.5375], ["C", 0.501, 0.3344, 0.5374], ["C", 0.6669, 0.6667, 0.535], ["C", 0.8341, 0.9991, 0.5376], ["C", 0.6655, 0.165, 0.5362], ["C", 0.8326, 0.4993, 0.5366], ["C", 0.9996, 0.8332, 0.5361], ["C", 0.0008, 0.3323, 0.5372], ["Si", 0.1657, 0.6659, 0.4995], ["Si", 0.3333, 1.0, 0.4986], ["Si", 0.1665, 0.1674, 0.499], ["Si", 0.3333, 0.4999, 0.4994], ["Si", 0.5002, 0.8332, 0.4991], ["Si", 0.5002, 0.3335, 0.4991], ["Si", 0.6664, 0.6666, 0.498], ["Si", 0.8336, 0.9999, 0.4991], ["Si", 0.6663, 0.1664, 0.4987], ["Si", 0.8334, 0.4995, 0.4988], ["Si", 0.0002, 0.8335, 0.4986], ["Si", 0.0004, 0.3331, 0.4993], ["C", 0.1667, 0.5, 0.4863], ["C", 0.3333, 0.8333, 0.4863], ["C", 0.1667, 1.0, 0.4863], ["C", 0.3333, 0.3333, 0.4863], ["C", 0.5, 0.6667, 0.4863], ["C", 0.5, 0.1667, 0.4863], ["C", 0.6667, 0.5, 0.4863], ["C", 0.8333, 0.8333, 0.4863], ["C", 0.6667, 1.0, 0.4863], ["C", 0.8333, 0.3333, 0.4863], ["C", 0.0, 0.6667, 0.4863], ["C", 0.0, 0.1667, 0.4863], ["Si", 0.1667, 0.5, 0.4483], ["Si", 0.3333, 0.8333, 0.4483], ["Si", 0.1667, 1.0, 0.4483], ["Si", 0.3333, 0.3333, 0.4483], ["Si", 0.5, 0.6667, 0.4483], ["Si", 0.5, 0.1667, 0.4483], ["Si", 0.6667, 0.5, 0.4483], ["Si", 0.8333, 0.8333, 0.4483], ["Si", 0.6667, 1.0, 0.4483], ["Si", 0.8333, 0.3333, 0.4483], ["Si", 0.0, 0.6667, 0.4483], ["Si", 0.0, 0.1667, 0.4483], ["C", 0.1667, 0.6667, 0.4357], ["C", 0.3333, 0.0, 0.4357], ["C", 0.1667, 0.1667, 0.4357], ["C", 0.3333, 0.5, 0.4357], ["C", 0.5, 0.8333, 0.4357], ["C", 0.5, 0.3333, 0.4357], ["C", 0.6667, 0.6667, 0.4357], ["C", 0.8333, 0.0, 0.4357], ["C", 0.6667, 0.1667, 0.4357], ["C", 0.8333, 0.5, 0.4357], ["C", 0.0, 0.8333, 0.4357], ["C", 0.0, 0.3333, 0.4357], ["Si", 0.1667, 0.6667, 0.3979], ["Si", 0.3333, 0.0, 0.3979], ["Si", 0.1667, 0.1667, 0.3979], ["Si", 0.3333, 0.5, 0.3979], ["Si", 0.5, 0.8333, 0.3979], ["Si", 0.5, 0.3333, 0.3979], ["Si", 0.6667, 0.6667, 0.3979], ["Si", 0.8333, 0.0, 0.3979], ["Si", 0.6667, 0.1667, 0.3979], ["Si", 0.8333, 0.5, 0.3979], ["Si", 0.0, 0.8333, 0.3979], ["Si", 0.0, 0.3333, 0.3979], ["C", 1.0, 0.5, 0.3854], ["C", 0.1667, 0.8333, 0.3854], ["C", 0.0, 0.0, 0.3854], ["C", 0.1667, 0.3333, 0.3854], ["C", 0.3333, 0.6667, 0.3854], ["C", 0.3333, 0.1667, 0.3854], ["C", 0.5, 0.5, 0.3854], ["C", 0.6667, 0.8333, 0.3854], ["C", 0.5, 1.0, 0.3854], ["C", 0.6667, 0.3333, 0.3854], ["C", 0.8333, 0.6667, 0.3854], ["C", 0.8333, 0.1667, 0.3854], ["Si", 1.0, 0.5, 0.3474], ["Si", 0.1667, 0.8333, 0.3474], ["Si", 0.0, 0.0, 0.3474], ["Si", 0.1667, 0.3333, 0.3474], ["Si", 0.3333, 0.6667, 0.3474], ["Si", 0.3333, 0.1667, 0.3474], ["Si", 0.5, 0.5, 0.3474], ["Si", 0.6667, 0.8333, 0.3474], ["Si", 0.5, 1.0, 0.3474], ["Si", 0.6667, 0.3333, 0.3474], ["Si", 0.8333, 0.6667, 0.3474], ["Si", 0.8333, 0.1667, 0.3474], ["C", 0.1667, 0.6667, 0.3348], ["C", 0.3333, 0.0, 0.3348], ["C", 0.1667, 0.1667, 0.3348], ["C", 0.3333, 0.5, 0.3348], ["C", 0.5, 0.8333, 0.3348], ["C", 0.5, 0.3333, 0.3348], ["C", 0.6667, 0.6667, 0.3348], ["C", 0.8333, 0.0, 0.3348], ["C", 0.6667, 0.1667, 0.3348], ["C", 0.8333, 0.5, 0.3348], ["C", 0.0, 0.8333, 0.3348], ["C", 0.0, 0.3333, 0.3348], ["H", 0.1667, 0.6667, 0.3133], ["H", 0.3333, 0.0, 0.3133], ["H", 0.1667, 0.1667, 0.3133], ["H", 0.3333, 0.5, 0.3133], ["H", 0.5, 0.8333, 0.3133], ["H", 0.5, 0.3333, 0.3133], ["H", 0.6667, 0.6667, 0.3133], ["H", 0.8333, 0.0, 0.3133], ["H", 0.6667, 0.1667, 0.3133], ["H", 0.8333, 0.5, 0.3133], ["H", 0.0, 0.8333, 0.3133], ["H", 0.0, 0.3333, 0.3133], ["Si", 0.0022, 0.4993, 0.0007], ["Si", 0.1682, 0.8377, 0.9995], ["Si", 0.9968, 0.9992, 0.9997], ["Si", 0.1657, 0.3359, 0.0009], ["Si", 0.3303, 0.6639, 0.0004], ["Si", 0.3316, 0.1676, 0.0014], ["Si", 0.5019, 0.5039, 0.0006], ["Si", 0.6673, 0.8305, 0.0], ["Si", 0.4966, 0.0004, 0.9987], ["Si", 0.6682, 0.3317, 0.999], ["Si", 0.8316, 0.6658, 0.0001], ["Si", 0.8319, 0.1606, 0.0], ["C", 0.1665, 0.6691, 0.0125], ["C", 0.3331, 0.0016, 0.0133], ["C", 0.1648, 0.1681, 0.0122], ["C", 0.3335, 0.5001, 0.0132], ["C", 0.4985, 0.8327, 0.0108], ["C", 0.5018, 0.3345, 0.0117], ["C", 0.6674, 0.6667, 0.0137], ["C", 0.8313, 0.9966, 0.0135], ["C", 0.6655, 0.1652, 0.0117], ["C", 0.8342, 0.4988, 0.0116], ["C", 0.9999, 0.833, 0.0119], ["C", 0.9976, 0.3313, 0.013], ["Si", 0.1666, 0.6675, 0.0504], ["Si", 0.3333, 0.0, 0.0506], ["Si", 0.1658, 0.1669, 0.0504], ["Si", 0.3335, 0.5001, 0.0507], ["Si", 0.4997, 0.8333, 0.0498], ["Si", 0.5007, 0.3335, 0.0502], ["Si", 0.6671, 0.6671, 0.0508], ["Si", 0.8328, 0.9989, 0.0506], ["Si", 0.6661, 0.1661, 0.0499], ["Si", 0.8335, 0.4995, 0.0501], ["Si", 0.9998, 0.8332, 0.0501], ["Si", 0.9992, 0.3325, 0.0506], ["C", 0.1667, 0.5, 0.063], ["C", 0.3333, 0.8333, 0.063], ["C", 0.1667, 1.0, 0.063], ["C", 0.3333, 0.3333, 0.063], ["C", 0.5, 0.6667, 0.063], ["C", 0.5, 0.1667, 0.063], ["C", 0.6667, 0.5, 0.063], ["C", 0.8333, 0.8333, 0.063], ["C", 0.6667, 1.0, 0.063], ["C", 0.8333, 0.3333, 0.063], ["C", 0.0, 0.6667, 0.063], ["C", 0.0, 0.1667, 0.063], ["Si", 0.1667, 0.5, 0.1009], ["Si", 0.3333, 0.8333, 0.1009], ["Si", 0.1667, 1.0, 0.1009], ["Si", 0.3333, 0.3333, 0.1009], ["Si", 0.5, 0.6667, 0.1009], ["Si", 0.5, 0.1667, 0.1009], ["Si", 0.6667, 0.5, 0.1009], ["Si", 0.8333, 0.8333, 0.1009], ["Si", 0.6667, 1.0, 0.1009], ["Si", 0.8333, 0.3333, 0.1009], ["Si", 0.0, 0.6667, 0.1009], ["Si", 0.0, 0.1667, 0.1009], ["C", 0.1667, 0.6667, 0.1136], ["C", 0.3333, 0.0, 0.1136], ["C", 0.1667, 0.1667, 0.1136], ["C", 0.3333, 0.5, 0.1136], ["C", 0.5, 0.8333, 0.1136], ["C", 0.5, 0.3333, 0.1136], ["C", 0.6667, 0.6667, 0.1136], ["C", 0.8333, 0.0, 0.1136], ["C", 0.6667, 0.1667, 0.1136], ["C", 0.8333, 0.5, 0.1136], ["C", 0.0, 0.8333, 0.1136], ["C", 0.0, 0.3333, 0.1136], ["Si", 0.1667, 0.6667, 0.1514], ["Si", 0.3333, 0.0, 0.1514], ["Si", 0.1667, 0.1667, 0.1514], ["Si", 0.3333, 0.5, 0.1514], ["Si", 0.5, 0.8333, 0.1514], ["Si", 0.5, 0.3333, 0.1514], ["Si", 0.6667, 0.6667, 0.1514], ["Si", 0.8333, 0.0, 0.1514], ["Si", 0.6667, 0.1667, 0.1514], ["Si", 0.8333, 0.5, 0.1514], ["Si", 0.0, 0.8333, 0.1514], ["Si", 0.0, 0.3333, 0.1514], ["C", 1.0, 0.5, 0.1639], ["C", 0.1667, 0.8333, 0.1639], ["C", 0.0, 0.0, 0.1639], ["C", 0.1667, 0.3333, 0.1639], ["C", 0.3333, 0.6667, 0.1639], ["C", 0.3333, 0.1667, 0.1639], ["C", 0.5, 0.5, 0.1639], ["C", 0.6667, 0.8333, 0.1639], ["C", 0.5, 1.0, 0.1639], ["C", 0.6667, 0.3333, 0.1639], ["C", 0.8333, 0.6667, 0.1639], ["C", 0.8333, 0.1667, 0.1639], ["Si", 1.0, 0.5, 0.2019], ["Si", 0.1667, 0.8333, 0.2019], ["Si", 0.0, 0.0, 0.2019], ["Si", 0.1667, 0.3333, 0.2019], ["Si", 0.3333, 0.6667, 0.2019], ["Si", 0.3333, 0.1667, 0.2019], ["Si", 0.5, 0.5, 0.2019], ["Si", 0.6667, 0.8333, 0.2019], ["Si", 0.5, 1.0, 0.2019], ["Si", 0.6667, 0.3333, 0.2019], ["Si", 0.8333, 0.6667, 0.2019], ["Si", 0.8333, 0.1667, 0.2019], ["C", 0.1667, 0.6667, 0.2145], ["C", 0.3333, 0.0, 0.2145], ["C", 0.1667, 0.1667, 0.2145], ["C", 0.3333, 0.5, 0.2145], ["C", 0.5, 0.8333, 0.2145], ["C", 0.5, 0.3333, 0.2145], ["C", 0.6667, 0.6667, 0.2145], ["C", 0.8333, 0.0, 0.2145], ["C", 0.6667, 0.1667, 0.2145], ["C", 0.8333, 0.5, 0.2145], ["C", 0.0, 0.8333, 0.2145], ["C", 0.0, 0.3333, 0.2145], ["H", 0.1667, 0.6667, 0.236], ["H", 0.3333, 0.0, 0.236], ["H", 0.1667, 0.1667, 0.236], ["H", 0.3333, 0.5, 0.236], ["H", 0.5, 0.8333, 0.236], ["H", 0.5, 0.3333, 0.236], ["H", 0.6667, 0.6667, 0.236], ["H", 0.8333, 0.0, 0.236], ["H", 0.6667, 0.1667, 0.236], ["H", 0.8333, 0.5, 0.236], ["H", 0.0, 0.8333, 0.236], ["H", 0.0, 0.3333, 0.236], ["O", 0.5242, 0.1482, 0.7012], ["O", 0.0931, 0.1474, 0.8641], ["O", 0.1652, 0.718, 0.8927], ["P", 0.6797, 0.6686, 0.5933], ["O", 0.5264, 0.4222, 0.6471], ["Nb", 0.821, 0.3146, 0.6053], ["O", 0.23, 0.0289, 0.915], ["O", 0.8308, 0.7236, 0.8356], ["O", 0.8313, 0.1392, 0.9681], ["O", 0.7988, 0.8172, 0.9252], ["O", 0.0432, 0.5201, 0.8019], ["O", 0.9855, 0.3126, 0.6251], ["O", 0.1296, 0.3674, 0.8257], ["O", 0.5787, 0.5592, 0.7167], ["O", 0.3239, 0.1577, 0.5808], ["O", 0.8081, 0.0992, 0.8691], ["P", 0.4359, 0.5259, 0.8913], ["P", 0.6689, 0.1551, 0.7094], ["O", 0.6728, 0.4308, 0.8328], ["O", 0.6972, 0.6713, 0.6228], ["O", 0.3016, 0.6364, 0.9672], ["O", 0.0269, 0.8945, 0.6315], ["O", 0.1868, 0.8639, 0.9666], ["O", 0.7648, 0.8292, 0.7188], ["O", 0.764, 0.6551, 0.7534], ["O", 0.166, 0.8582, 0.5812], ["O", 0.5117, 0.6089, 0.9168], ["O", 0.587, 0.3895, 0.7544], ["Nb", 0.245, 0.1618, 0.8853], ["O", 0.1632, 0.4957, 0.9256], ["O", 0.5395, 0.5322, 0.5822], ["O", 0.1926, 0.327, 0.6629], ["O", 0.19, 0.1798, 0.6228], ["O", 0.2908, 0.5572, 0.7929], ["Nb", 0.1918, 0.1913, 0.6874], ["O", 0.8147, 0.6571, 0.9676], ["O", 0.5694, 0.7213, 0.7531], ["O", 0.9818, 0.1454, 0.9187], ["O", 0.8127, 0.668, 0.5803], ["O", 0.6548, 0.0214, 0.7238], ["Nb", 0.7097, 0.5252, 0.6513], ["O", 0.6756, 0.8214, 0.9671], ["O", 0.6797, 0.331, 0.9658], ["O", 0.7027, 0.4538, 0.6876], ["O", 0.8892, 0.9712, 0.6644], ["O", 0.9669, 0.5417, 0.8526], ["O", 0.3606, 0.1538, 0.8631], ["O", 0.6678, 0.4718, 0.927], ["P", 0.1726, 0.5187, 0.8145], ["O", 0.4816, 0.8723, 0.7901], ["P", 0.3098, 0.6872, 0.6137], ["O", 0.3266, 0.5604, 0.625], ["O", 0.7328, 0.2965, 0.7256], ["O", 0.1672, 0.3639, 0.9677], ["O", 0.3573, 0.0138, 0.6215], ["O", 0.8224, 0.1689, 0.5816], ["O", 0.3234, 0.1629, 0.9682], ["Nb", 0.8563, 0.1991, 0.9006], ["O", 0.029, 0.4989, 0.9675], ["O", 0.9648, 0.4665, 0.5827], ["O", 0.5541, 0.5552, 0.8705], ["O", 0.0627, 0.1703, 0.7101], ["Nb", 0.8566, 0.4454, 0.8236], ["O", 0.6004, 0.5483, 0.793], ["O", 0.6321, 0.1163, 0.6224], ["O", 0.8049, 0.4959, 0.7853], ["O", 0.6737, 0.8032, 0.5821], ["Nb", 0.1771, 0.012, 0.6042], ["O", 0.915, 0.0512, 0.8159], ["Nb", 0.9611, 0.1788, 0.8399], ["O", 0.4909, 0.9952, 0.5814], ["O", 0.2348, 0.6302, 0.8374], ["Nb", 0.8403, 0.9994, 0.9424], ["Nb", 0.5757, 0.3518, 0.7147], ["O", 0.0237, 0.0035, 0.5816], ["P", 0.1657, 0.4989, 0.9548], ["O", 0.3312, 0.5695, 0.8805], ["Nb", 0.3288, 0.0271, 0.9459], ["P", 0.6885, 0.5153, 0.7728], ["P", 0.4862, 0.9997, 0.6126], ["Nb", 0.1439, 0.5734, 0.8746], ["O", 0.3527, 0.3619, 0.898], ["O", 0.4769, 0.0038, 0.9661], ["O", 0.4554, 0.8412, 0.6212], ["P", 0.6636, 0.6905, 0.7341], ["O", 0.5894, 0.8388, 0.6766], ["O", 0.7889, 0.431, 0.6317], ["O", 0.1757, 0.347, 0.5839], ["O", 0.7571, 0.1547, 0.6844], ["O", 0.7769, 0.3165, 0.9198], ["O", 0.6785, 0.3242, 0.5818], ["Nb", 0.1728, 0.3471, 0.6242], ["P", 0.6579, 0.3269, 0.9346], ["O", 0.1773, 0.685, 0.6215], ["O", 0.8778, 0.7309, 0.668], ["Nb", 0.4896, 0.718, 0.7896], ["O", 0.5096, 0.1985, 0.9278], ["O", 0.5148, 0.5237, 0.9683], ["P", 0.9744, 0.8887, 0.6604], ["O", 0.711, 0.0326, 0.9218], ["O", 0.8403, 0.2694, 0.8272], ["O", 0.5643, 0.7175, 0.8233], ["O", 0.336, 0.6792, 0.5827], ["Nb", 0.7439, 0.96, 0.6918], ["O", 0.1152, 0.9823, 0.6771], ["Nb", 0.6507, 0.6002, 0.8348], ["O", 0.3772, 0.2755, 0.7052], ["O", 0.9869, 0.0006, 0.9674], ["O", 0.0025, 0.369, 0.8834], ["Nb", 0.6688, 0.6446, 0.943]]}, "definitions": "The barrier for holes is the channel's valence edge less the insulator's, and that for electrons is the insulator's conduction edge less the channel's. By our own rule, the glass's valence edge passes over one filled level for every 20 anions, which in oxides usually puts it 0.2 to 0.7 eV under the highest, and with nitrogen can put it further. Its conduction edge passes over up to as many empty levels that are spread over fewer than ten atoms.", "run_times": ["r²SCAN and HSE06 on the channel's crystal (8 atoms): 8 s on 16 vCPUs (Intel Xeon).", "melt, quench and vibrations of the glass with PET-MAD, 6 runs (105 atoms): 1,366 to 2,475 s each on 4 vCPUs (AMD EPYC).", "r²SCAN relaxation of the glass in the DFT code, 6 runs (105 atoms): 176 to 1,262 s each on 16 vCPUs (AMD EPYC, Intel Xeon).", "levels of the glass in the DFT code, once with HSE06 and twice with dielectric-dependent PBE0, 6 runs (105 atoms): 277 to 709 s each on 16 vCPUs (AMD EPYC, Intel Xeon).", "melt and quench of the insulator on the channel with PET-MAD, 10 runs (278 atoms): 861 to 1,736 s each on 16 vCPUs (AMD EPYC, Intel Xeon).", "r²SCAN relaxation of the stack in the DFT code, 10 runs (374 atoms): 336 to 1,596 s each on 16 vCPUs (AMD EPYC, Intel Xeon)."]}